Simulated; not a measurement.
{"formula": "Ba2GaSbO6", "space_group": "Fm-3m", "property": "electronic permittivity and Born charges", "method": {"name": "HSE06 perturbation theory, with the ions held, on the structure from r²SCAN", "program": "dft", "known_error": "In our tests of HSE06 on 19 crystals without moments, the electronic permittivity was typically 2% from the measured one, and at worst 35% too low."}, "notes": ["The indices and the reflectance, at normal incidence, hold well below the gap and above the vibrations, and the polarisability is by Clausius and Mossotti's relation.", "Tensors have x along a and y in the plane of a and b, and a Born tensor is that of the atom at its site's listed position, with a row for each direction of the field.", "The structure's stability wasn't tested in HSE06.", "The values leave out spin–orbit coupling.", "The remaining notes are on the crystal's structure and ground state.", "The gap in r²SCAN is typically 20 to 30% too narrow, by our tests."], "caution": "Some of these results are doubtful; see the notes after them.", "structure": {"cell": {"a": 8.059}, "sites": [["Ba", "8c", 0.25, 0.25, 0.25], ["Ga", "4a", 0, 0, 0], ["Sb", "4b", 0.5, 0.5, 0.5], ["O", "24e", 0.2513, 0, 0]], "relaxed_in": "r²SCAN", "starting_structure": "a calculated one from the Alexandria database"}, "values": {"electronic_permittivity": 4.25, "refractive_index": 2.06, "principal_refractive_indices": [2.061, 2.061, 2.061], "birefringence": 0.0, "reflectance_below_the_gap": 0.12, "electronic_polarisability_Å3_per_formula_unit": 16.2, "electronic_permittivity_tensor": [[4.25, 0, 0], [0, 4.25, 0], [0, 0, 4.25]], "born_charges_e": [{"site": "Ba", "mean": 2.77}, {"site": "Ga", "mean": 4.02}, {"site": "Sb", "mean": 4.88}, {"site": "O", "mean": -2.41, "tensor": [[-3.38, 0, 0], [0, -1.92, 0], [0, 0, -1.92]]}]}, "ground_state": {"method": "r²SCAN", "program": "dft", "energy_above_hull_meV_per_atom": 0, "magnetic_order": "none"}, "notes_on_the_results": {"notes": ["Where the gap without exact exchange is narrow or closed, as it is here, HSE06's electronic permittivity can be far off."]}, "run_times": {"this_property": ["HSE06 single point (10 atoms, 4×4×4 k-mesh): 9 s on 16 vCPUs (AMD EPYC).", "HSE06 DFPT permittivity and Born charges with their ground state (10 atoms, 4×4×4 k-mesh, 4×4×4 k-mesh for the field's response in a reduced basis, 8×8×8 k-mesh for the sum of the electric susceptibility, 3×3×3 k-mesh for the exact exchange in that response): 4.2 min on 16 vCPUs (AMD EPYC).", "Together these used 69 vCPU-minutes."]}}